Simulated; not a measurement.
{"formula": "NH4CoCl3", "space_group": "P1", "property": "magnetic ground state among collinear orders", "method": {"name": "r²SCAN+U+rVV10 (U = 2.3 eV on Co)", "program": "dft", "known_error": "On oxides and halides with a U in our tests, it told rightly whether a magnet has a net moment or is an antiferromagnet in 158 of 184, missed measured ordered moments by 0.3 μB on average, and gave an order to 10 of 11 that really have none. Its competing phases and elements may have used any of our builds. Put on one zero, their energies agreed within 0.13 meV per atom in nine of ten, but about one magnetic run in fifty ended in another state."}, "notes": ["The moments are spins alone, and a site's is that within a sphere whose radius is about 0.4 of its atom's shortest bond.", "A label such as Co1 counts that element's sites, in the structure's order.", "In our tests on five chlorides and bromides, the gap in r²SCAN with a U was up to 1.5 eV too narrow."], "caution": "Some of these results are doubtful; see the notes after them.", "values": {"magnetic_order": "ferrimagnetic", "kind_of_order_is_decided_in_this_method": null, "net_moment_μB_per_formula_unit": 0.0, "site_moments_μB": {"Co1": 2.66, "Co2": -2.66, "Co3": 2.66, "Co4": -2.66}, "list_of_orders": [{"order": "the ground state's order (spins opposed in all of the Co2–Co3 pairs at 3.00 Å, all of the Co1–Co2 pairs at 6.88 Å and all of the Co3–Co4 pairs at 6.88 Å)", "energy_meV_per_magnetic_atom": -10.2}, {"order": "spins opposed in all of the Co2–Co3 pairs at 3.00 Å, half of the Co1–Co2 pairs at 6.88 Å, half of the Co3–Co4 pairs at 6.88 Å and all of the Co1–Co3 pairs at 7.50 Å", "energy_meV_per_magnetic_atom": -10.2}, {"order": "spins opposed in all of the Co2–Co3 pairs at 3.00 Å, half of the Co1–Co2 pairs at 6.88 Å, half of the Co3–Co4 pairs at 6.88 Å and none of the Co1–Co3 pairs at 7.50 Å", "energy_meV_per_magnetic_atom": -10.2}, {"order": "parallel spins", "energy_meV_per_magnetic_atom": 0}]}, "structure": {"cell": {"a": 5.998, "b": 6.907, "c": 11.931, "alpha": 90.05, "beta": 89.55, "gamma": 89.38}, "sites": [["N", "1a", 0, 0, 0], ["N", "1a", 0.0017, 0.5012, 0.5017], ["N", "1a", 0.4286, 0.497, 0.8341], ["N", "1a", 0.5011, -0.0004, 0.3344], ["H", "1a", 0.1708, 0.9964, -0.0005], ["H", "1a", 0.1725, 0.5034, 0.5], ["H", "1a", 0.2578, 0.4983, 0.8359], ["H", "1a", 0.4843, 0.4216, 0.903], ["H", "1a", 0.482, 0.6381, 0.8365], ["H", "1a", 0.481, 0.4304, 0.7612], ["H", "1a", 0.4455, 0.141, 0.338], ["H", "1a", 0.4539, 0.9252, 0.4053], ["H", "1a", 0.4433, 0.9323, 0.2636], ["H", "1a", 0.6718, -0.0002, 0.3303], ["H", "1a", 0.947, 0.0681, 0.0723], ["H", "1a", 0.9445, 0.5754, 0.4327], ["H", "1a", 0.9446, 0.8596, -0.0023], ["H", "1a", 0.9522, 0.3591, 0.4993], ["H", "1a", 0.9475, 0.5669, 0.5746], ["H", "1a", 0.9474, 0.0754, 0.9304], ["Co", "1a", 0.2106, 0.4982, 0.1667], ["Co", "1a", 0.2163, 0.9997, 0.6681], ["Co", "1a", 0.7165, 0.9991, 0.6667], ["Co", "1a", 0.7105, 0.4984, 0.1682], ["Cl", "1a", 0.4699, 0.2668, 0.0762], ["Cl", "1a", 0.4569, 0.7505, 0.098], ["Cl", "1a", 0.4541, 0.4753, 0.3285], ["Cl", "1a", 0.4694, 0.7678, 0.5759], ["Cl", "1a", 0.4658, 0.2497, 0.5961], ["Cl", "1a", 0.4654, 0.9746, 0.8285], ["Cl", "1a", 0.9634, 0.5222, 0.0063], ["Cl", "1a", 0.9631, 0.2462, 0.2371], ["Cl", "1a", 0.9523, 0.7293, 0.2589], ["Cl", "1a", 0.969, 0.0236, 0.5063], ["Cl", "1a", 0.9663, 0.7493, 0.7391], ["Cl", "1a", 0.9605, 0.231, 0.7588]], "relaxed_in": "r²SCAN+U+rVV10 (U = 2.3 eV on Co)", "starting_structure": "a calculated one from the Alexandria database"}, "ground_state": {"method": "r²SCAN+U+rVV10", "program": "dft", "energy_above_hull_meV_per_atom": 1}, "notes_on_the_results": {"notes": ["By their coarse meshes of k-points, the list's energies can be several meV off.", "The crystal's relaxation moved far from the starting structure.", "Its opposed Co moments are equal, as in an antiferromagnet, and it counts as ferrimagnetic only because no symmetry relates their sites. Spins are opposed in all of the Co1–Co4 pairs at 3.00 Å and in all of the Co2–Co3 pairs at 3.00 Å.", "This is the lowest state found from 35 collinear starts. The list's distances and energies, per Co, are from rougher runs with fewer k-points, on the structure relaxed from parallel spins. With the two compared states relaxed and with the full k-points, this state lies 10.4 meV per Co below parallel spins. The list leaves out further states.", "The electrons with a U may settle in several states, and this is the lowest that a search found in this cell."]}}